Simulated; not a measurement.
{"formula": "Ba3In4Sn2", "space_group": "C2/m", "property": "plasma frequency and Fermi velocity", "method": {"name": "r²SCAN", "program": "The DFT code and BoltzTraP2 26.3.1", "known_error": "In our tests on 28 metals, its plasma frequencies missed the measured ones by 13% in the median and were mostly too high, most of all in the magnets Fe and FeSn, at 1.7 and 2.6 times the measured."}, "notes": ["BoltzTraP2 interpolated the bands from 514 irreducible k-points. The sums over the Fermi surface are at 300 K, without spin–orbit coupling. The plasma frequency is Drude's, unscreened. All electrons are taken to have one mean free path λ, which isn't calculated. Correlations that make electrons heavier are left out."], "values": {"plasma_frequency_eV": 2.02, "rms_fermi_velocity_1e5_m_per_s": 4.03, "resistivity_times_mean_free_path_1e-16_ohm_m2": 51.4, "lowest_plasma_frequency_eV": 1.62, "highest_plasma_frequency_eV": 2.19, "resistivity_times_mean_free_path_along_best_axis_1e-16_ohm_m2": 42.0, "resistivity_times_mean_free_path_along_worst_axis_1e-16_ohm_m2": 89.4}, "structure": {"cell": {"a": 13.343, "b": 4.886, "c": 9.902, "beta": 98.67}, "sites": [["Ba", "2a", 0, 0, 0], ["Ba", "4i", 0.3261, 0, 0.3394], ["In", "4i", 0.0247, 0, 0.3631], ["In", "4i", 0.2584, 0, 0.9307], ["Sn", "4i", 0.3823, 0, 0.7159]], "relaxed_in": "r²SCAN", "starting_structure": "a calculated one from the Alexandria database"}, "ground_state": {"method": "r²SCAN", "program": "dft", "energy_above_hull_meV_per_atom": 18, "magnetic_order": "none"}, "notes_on_the_results": {"notes": ["The plasma frequency is 1.62 eV at 11° from [10−1] and 2.19 across that direction, with a root mean square of 2.02. On their own k-mesh, these sums have 0.34 states per eV and atom at the Fermi level.", "The resistivity times λ is 42.0 × 10⁻¹⁶ Ω m² at 7° from [101], 42.8 along b and 89.4 at 10° from [10−1], with a harmonic mean of 51.4."]}, "run_times": {"this_property": ["r²SCAN single point with band energies, 5 runs (9 atoms, 162 k-points): from 8 s (bands at 69 k-points) to 28 s (bands at 320 k-points) on 16 vCPUs (AMD EPYC), summing to 92 s.", "BoltzTraP2, band interpolation and Boltzmann transport, 3 runs (9 atoms, 5 bands): from 2 s (69 irreducible k-points) to 4 s (514 irreducible k-points) on 4 vCPUs (AMD EPYC), summing to 8 s.", "Together these used 25 vCPU-minutes."]}}